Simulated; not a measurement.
{"formula": "Hf", "space_group": "R-3m", "property": "relaxed structure and formation energy", "method": {"name": "r²SCAN", "program": "dft", "known_error": "On elements in our tests, it missed measured volumes by 1.5% on average. Its competing phases and elements may have used any of our builds. Put on one zero, their energies agreed within 0.13 meV per atom in nine of ten, but about one magnetic run in fifty ended in another state."}, "notes": ["A learned potential took the relaxation's first steps, and DFT finished it. No distortion of lower symmetry was looked for, except any that an order of spins or orbitals brings, so the crystal may be unstable against one.", "The values with spin–orbit coupling rest on a further run, with no atom moved. All the others leave it out.", "The hull is built from a list of measured and predicted phases of these elements, in the same method. Most of those were relaxed by a learned potential and then loosely by DFT, which in a few left the potential's cell as it was.", "In our tests the cohesive energies of 22 transition metals missed by 0.4 eV per atom on average, and a compound carries its elements' errors in proportion.", "The states at the Fermi level are averaged over about 0.1 eV.", "A label such as Hf1 counts that element's sites, in the structure's order.", "The formation energy is relative to hcp Hf."], "values": {"formation_energy_eV_per_atom": 0.035, "energy_above_hull_meV_per_atom": 35, "cohesive_energy_eV_per_atom": 6.33, "band_gap_eV": 0.0, "states_at_fermi_level_per_eV_per_atom": 0.87, "unenhanced_sommerfeld_coefficient_mJ_per_K2_per_mol_of_atoms": 2.06, "density_g_per_cm3": 13.21, "volume_Å3_per_atom": 22.44, "magnetic_order": "none", "formation_energy_with_spin_orbit_eV_per_atom": 0.034, "band_gap_with_spin_orbit_eV": 0.0, "states_at_fermi_level_with_spin_orbit_per_eV_per_atom": 0.87, "dimensions_of_bonding": 3, "is_polar": false, "nearest_neighbours_Å": {"Hf–Hf": 3.14}, "neighbours": {"Hf1": "12 Hf (6 at 3.14 and 6 at 3.19 Å) [cuboctahedron]", "Hf2": "12 Hf (3 at 3.14, 3 at 3.16 and 6 at 3.19 Å) [anticuboctahedron]"}}, "measured": ["Measured on Hf (α, A3, P63/mmc): Sommerfeld coefficient 2.21 mJ/(K²·mol of atoms).", "Measured on Hf (hex, P63/mmc): Sommerfeld coefficient 2.16 mJ/(K²·mol of atoms).", "Measured on Hf (P63/mmc): band gap 0 eV (a metal, no gap).", "Measured on Hf (hcp, P63/mmc): band gap 0 eV (a metal, no gap).", "Measured on Hf (phase not stated): band gap 0 eV (a metal, no gap).", "Measured on Hf (P63/mmc): cohesive energy 620.1 kJ/mol, or 6.427 eV per atom (enthalpy of atomization to monatomic gas at 298 K).", "Measured on Hf (P63/mmc): cohesive energy 619.4 kJ/mol.", "Measured on Hf (α, hexagonal, P63/mmc): density 13.31 g/cm³ (293 K).", "Measured on Hf (hex, P63/mmc): density 13.1 g/cm³.", "Measured on Hf (P63/mmc): density 13.2 g/cm³ (293 K).", "Measured on Hf (P63/mmc): volume 22.35 Å³/atom (diffraction).", "Measured on Hf (P63/mmc): volume 22.38 Å³/atom (diffraction)."], "structure": {"cell": {"a": 3.19, "c": 22.916}, "sites": [["Hf", "3a", 0, 0, 0], ["Hf", "6c", 0, 0, 0.2226]], "relaxed_in": "r²SCAN", "before_relaxation": {"source": "a calculated one from the Open Quantum Materials Database", "space_group": "R-3m", "cell": {"a": 3.187, "c": 22.88}, "sites": [["Hf", "3a", 0, 0, 0], ["Hf", "6c", 0, 0, 0.2224]]}}, "notes_on_the_results": {"notes": ["Another structure of this formula, a measured one (COD 1539076) in space group P6_3/mmc, lies 35 meV per atom below the crystal. That structure has a formation energy of 0.000 eV per atom and 22.4 Å³ per atom, and is listed with 2 atoms in its primitive cell. On its own mesh of k-points, that structure's gap is zero in r²SCAN.", "No lower state came from starting with parallel or opposed spins."]}, "run_times": {"relaxation_and_ground_state": ["The learned potential PET-MAD, first guess at the structure, which DFT may not use (3 atoms): 10 s on 4 vCPUs (AMD EPYC).", "r²SCAN single point, 7 runs: from 9 s (3 atoms, 578 k-points, light settings) to 19 s (3 atoms, 578 k-points, spin-polarised, light settings) on 4 vCPUs (Intel Xeon), summing to 99 s.", "r²SCAN single point (6 atoms, 392 k-points, spin-polarised, light settings): 14 s on 16 vCPUs (Intel Xeon).", "r²SCAN relaxation (3 atoms, 722 k-points, 5 steps): 15 s on 4 vCPUs (Intel Xeon).", "r²SCAN relaxation (3 atoms, 3,267 k-points, 4 steps): 8 s on 16 vCPUs (AMD EPYC).", "r²SCAN single point with band energies (3 atoms, 722 k-points, bands at 324 k-points): 26 s on 4 vCPUs (Intel Xeon).", "r²SCAN single point with density of states (3 atoms, 2,700 k-points): 20 s on 4 vCPUs (Intel Xeon).", "r²SCAN+SOC single point with density of states (3 atoms, 2,700 k-points): 18 s on 16 vCPUs (AMD EPYC).", "Together these used 22 vCPU-minutes."]}}